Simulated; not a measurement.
{"series": "Competing phases: rutile TiO₂ with 4 Zn for Ti in 12 formula units, made neutral, in the lowest arrangement found, stress-free", "what_changes": "what makes it neutral", "about": "These values are gathered from the members' own records, and the series may have further members that aren't given here. A pair of members is compared in the methods that have both. The methods disagree on it if two put it in opposite orders, each by more than any stated margin, and it's otherwise too close to tell if one is within that margin. Signs are counted likewise. A percentage is null where the mean size is within the margin. Agreement between methods doesn't show that they're right.", "quantities": [{"quantity": "the anatase phase's energy over the rutile one's, in meV per formula unit", "methods_and_checks": ["DFT in VASP at 0 K, in small ordered cells, from structures that the learned potential PET-MAD proposed. Each functional has its own relaxations, but for HSE06, which is on the r²SCAN+rVV10 structures. Of the checks against measurements that bear on such cells, r²SCAN+rVV10 passed none and missed 1, as the members' records say. A doped cell is one arrangement in one shape of cell, either of which can decide the sign of a change. Every method here puts undoped anatase, brookite and α-PbO₂-type TiO₂ below rutile, though all three are measured to lie above it."], "members": [{"member": "8 Sb for Ti", "note": "As the cell repeats, its added Sb and Zn atoms form an endless network of sites under 4.7 Å apart.", "r²SCAN+rVV10": 392.7, "PBEsol": 301.8, "LDA": 358.1, "HSE06": 296.8}, {"member": "8 Ta for Ti", "note": "As the cell repeats, its added Ta and Zn atoms form an endless network of sites under 4.7 Å apart.", "r²SCAN+rVV10": 137.0, "PBEsol": 65.2, "LDA": 106.7, "HSE06": 29.4}], "agreement": {"margin": 1.5, "all methods": {"on_each_member's_sign": {"agree": 2, "disagree": 0}, "on_each_pair's_order": {"agree": 1, "disagree": 0}}, "PBEsol against r²SCAN+rVV10": {"on_each_member's_sign": {"agree": 2, "disagree": 0}, "on_each_pair's_order": {"agree": 1, "disagree": 0}, "mean_difference": -81.3, "mean_absolute_difference_as_percent_of_the_mean_size": 30.7, "mean_absolute_difference_in_changes_between_members_as_percent_of_their_mean_size": 7.5}, "LDA against r²SCAN+rVV10": {"on_each_member's_sign": {"agree": 2, "disagree": 0}, "on_each_pair's_order": {"agree": 1, "disagree": 0}, "mean_difference": -32.4, "mean_absolute_difference_as_percent_of_the_mean_size": 12.3, "mean_absolute_difference_in_changes_between_members_as_percent_of_their_mean_size": 1.7}, "HSE06 against r²SCAN+rVV10": {"on_each_member's_sign": {"agree": 2, "disagree": 0}, "on_each_pair's_order": {"agree": 1, "disagree": 0}, "mean_difference": -102.0, "mean_absolute_difference_as_percent_of_the_mean_size": 38.4, "mean_absolute_difference_in_changes_between_members_as_percent_of_their_mean_size": 4.6}}}, {"quantity": "the α-PbO₂-type phase's energy over the rutile one's, in meV per formula unit", "methods_and_checks": ["DFT in VASP at 0 K, in small ordered cells, from structures that the learned potential PET-MAD proposed. Each functional has its own relaxations, but for HSE06, which is on the r²SCAN+rVV10 structures. Of the checks against measurements that bear on such cells, r²SCAN+rVV10 passed none and missed 1, as the members' records say. A doped cell is one arrangement in one shape of cell, either of which can decide the sign of a change. Every method here puts undoped anatase, brookite and α-PbO₂-type TiO₂ below rutile, though all three are measured to lie above it."], "members": [{"member": "8 Sb for Ti", "note": "As the cell repeats, its added Sb and Zn atoms form an endless network of sites under 4.7 Å apart.", "r²SCAN+rVV10": 161.9, "PBEsol": 148.7, "LDA": 155.6, "HSE06": 172.7}, {"member": "8 Ta for Ti", "note": "As the cell repeats, its added Ta and Zn atoms form an endless network of sites under 4.7 Å apart.", "r²SCAN+rVV10": 20.3, "PBEsol": 24.0, "LDA": 19.1, "HSE06": 31.6}], "agreement": {"margin": 1.5, "all methods": {"on_each_member's_sign": {"agree": 2, "disagree": 0}, "on_each_pair's_order": {"agree": 1, "disagree": 0}}, "PBEsol against r²SCAN+rVV10": {"on_each_member's_sign": {"agree": 2, "disagree": 0}, "on_each_pair's_order": {"agree": 1, "disagree": 0}, "mean_difference": -4.75, "mean_absolute_difference_as_percent_of_the_mean_size": 9.3, "mean_absolute_difference_in_changes_between_members_as_percent_of_their_mean_size": 11.9}, "LDA against r²SCAN+rVV10": {"on_each_member's_sign": {"agree": 2, "disagree": 0}, "on_each_pair's_order": {"agree": 1, "disagree": 0}, "mean_difference": -3.75, "mean_absolute_difference_as_percent_of_the_mean_size": 4.1, "mean_absolute_difference_in_changes_between_members_as_percent_of_their_mean_size": 3.6}, "HSE06 against r²SCAN+rVV10": {"on_each_member's_sign": {"agree": 2, "disagree": 0}, "on_each_pair's_order": {"agree": 1, "disagree": 0}, "mean_difference": 11.0, "mean_absolute_difference_as_percent_of_the_mean_size": 12.1, "mean_absolute_difference_in_changes_between_members_as_percent_of_their_mean_size": 0.4}}}]}